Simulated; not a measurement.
{"title": "First ligand exchange, on β-Si₃N₄(0001) with 6.0 NH₂ and 6.0 NH per nm²: SiMe₃Cl binds at N–H and loses Me as CH₄", "sort": "first ligand exchange", "process": "Steps of this sort occur in an inhibitor's adsorption for area-selective deposition. These molecules and this surface are one of many combinations that were calculated for comparison, and need not be a working process.", "equation": "N–H* + SiMe₃Cl → N–SiMe₂Cl* + CH₄", "notation": "A star marks what is bound to the surface. Me is methyl.", "surface": "β-Si₃N₄(0001) with 6.0 NH₂ and 6.0 NH per nm²", "molecules": ["SiMe₃Cl, chlorotrimethylsilane", "CH₄, methane"], "series": [{"series": "on several surfaces: SiMe₃Cl binds at X–H and loses Me as CH₄", "what_changes": "the surface", "here": "β-Si₃N₄(0001) with 6.0 NH₂ and 6.0 NH per nm²"}, {"series": "on β-Si₃N₄(0001) with 6.0 NH₂ and 6.0 NH per nm²: a precursor of Si binds at N–H and loses Me as CH₄", "what_changes": "the rest of the precursor", "here": "SiMe₃Cl"}, {"series": "on β-Si₃N₄(0001) with 6.0 NH₂ and 6.0 NH per nm²: SiMe₃Cl binds at N–H and loses L as HL", "what_changes": "which ligand L reacts", "here": "Me"}], "method": {"slab": "The slab was cut from the bulk crystal, with five atomic planes. Its lowest layers are held at the bulk's places, and their cut bonds are capped with H. Its top was annealed with the learned potential PET-MAD-S 1.6, and r²SCAN+rVV10 then chose among several forms. The cell has r²SCAN+rVV10's own lattice constants. The crystal's own narrow channels run straight through the slab, to its held back. For this record DFT relaxed all but the 60 held atoms of the slab's 159 (Si₄₅N₆₉H₄₅), in a periodic cell of 13.16 by 13.16 Å at 120° (1.50 nm²) that is 27.5 Å high.", "dft": "Plane-wave PAW DFT in our DFT code, with a cutoff of 510 eV (around which the plane waves fade out), the Γ point alone, Gaussian smearing of 0.01 eV and a dipole correction. Each gas is one molecule in a box, at the same cutoff. Structures were converged on r²SCAN+rVV10's own forces, to 0.03 eV/Å unless a doubt says otherwise, by our optimiser, in which a learned potential only chooses the next point. Each energy is then a single point with a search for lower electronic states, magnetic ones included. The values in HSE06-D3(BJ), rev-vdW-DF2, RPBE and ωB97M-V are such single points on r²SCAN+rVV10's structures, and not those methods' own minima or saddles. RPBE has no dispersion term, so can put a state that dispersion binds, as it does a large adsorbed molecule, far too high.", "search": "Paths were searched with the potential PET-MAD (PET-MAD-S 1.6, learned from r²SCAN without spin), with D3(BJ) added. From 8 choices of reacting atoms it relaxed 224 poses with the bonds half made, tried to climb from 38 of them to saddles, and drove the bonds from 20 other starts, and found 15 paths, repeats included. The choices were of these sorts: at an NH₂ bonded to one Si, with that group's own hydrogen; at an NH bonded to two Si, with that group's own hydrogen; at an NH₂ bonded to one Si, whose proton is passed on by an NH bonded to two Si; at an NH bonded to two Si, whose proton is passed on by an NH₂ bonded to one Si. A second learned potential made 182 further searches for saddles and relaxed 200 poses of the adsorbed gas. 4 of the lowest paths were then tried in DFT. The record gives one that runs downhill from the gas if there is one, and otherwise the lowest, preferring those without side reactions. Each saddle has a negative curvature in DFT, and was followed down on both sides. A lower path, or another reaction altogether, may exist. Any barrier between the gas and the path's start wasn't searched for in DFT.", "clusters": "A value “on a cluster” is the slab's in ωB97M-V, plus the named method's less ωB97M-V's on C3H14ClNSi2, which is cut from each structure around the reacting atoms, with H on its 3 cut bonds. A gas is its own cluster. Those runs are our DFT code's, all-electron and scalar-relativistic, with the functionals in x2c-TZVPPall with added diffuse functions, and with no counterpoise correction. CCSD(T) is on restricted Hartree–Fock orbitals, with a frozen core and frozen natural orbitals, in x2c-TZVPPall, and MP2 adds the step to x2c-QZVPPall with diffuse functions, without extrapolating. Whatever the cluster leaves out, such as most of a molecule's binding by dispersion, stays the hybrid's. As a test of the cut, the change from r²SCAN+rVV10 to ωB97M-V in the barrier differs by 0.04 eV between cluster and slab, or 2% of that value.", "zero_point_terms": "They are harmonic, from the vibrations of 18 atoms at and around the reacting bonds, with all the others held. Each is for r²SCAN+rVV10's own states, and needn't suit a method whose value is between others.", "warnings": "The optimiser's points go through the program's interface for dynamics, which can warn of a trajectory's energy whenever the search jumps to an unrelated structure. A real change of electronic state at a given structure shows against its single point, and is then listed as a doubt."}, "known_errors": ["This sort of step missed our check against measurements. Against 4 measured apparent activation energies, of silanes with silica's OH and of water with Al–CH₃, with zero-point terms added, r²SCAN+rVV10 was off by 0.27 eV on average (31% of their mean size), and too low in 2. On the same structures the error was 0.26 eV (30%) in HSE06-D3(BJ), 0.28 eV (33%) in rev-vdW-DF2, 0.48 eV (56%) in RPBE. Of 5 differences over 0.3 eV between those cases, r²SCAN+rVV10 had the right sign in 3, and was off by 0.45 eV (55%) on average. One reference was measured in supercritical CO₂, and one is our slope through two measured rates. No barrier of a metal precursor, or on a nitride, was checked. As a rough test of energies, one molecule's ligand exchanges in r²SCAN+rVV10 released this share of a whole cycle's measured heat, which includes the film's condensation: 72% for Al₂O₃.", "In 97 random steps of this kind, searched with one potential, a second search with twice the tries found a path more than 0.1 eV lower, or one with no barrier, in 16, where barriers averaged 0.9 eV. Three slower ones hadn't ended, and neither search can find a mechanism that wasn't among its routes.", "On our structures, mostly of non-metals, VASP's single points repeated 133 of r²SCAN+rVV10's barriers to 0.008 eV on average (1% of their mean size), and 159 reaction energies to 0.012 eV (1%). A finer k-mesh moved such values by under 0.01 eV on average (under 1%), and by 0.17 eV at most.", "Energies are electronic ones, extrapolated to no smearing, with no zero-point, thermal or entropy terms and no spin–orbit coupling. They hold for this slab and coverage, and the slab's size wasn't varied for this case."], "doubts": ["Some of these results are doubtful; see the notes after them."], "reacting_bonds": {"site_and_mechanism": "at an NH₂ bonded to one Si, with that group's own hydrogen", "bonds_to_form": ["H137–C165", "Si160–N134"], "bonds_to_break": ["N134–H137", "Si160–C165"]}, "outcome": "One saddle was found on the path.", "values": [{"quantity": "barrier", "definition": "The energy of the saddle less that of the adsorbed complex. The path itself starts 0.17 eV above the latter, and no barrier between those two was calculated.", "eV": {"r²SCAN+rVV10": 2.22, "CCSD(T) on a cluster": 2.39, "HSE06-D3(BJ)": 2.22, "rev-vdW-DF2": 2.23, "RPBE": 2.85, "ωB97M-V": 2.37}, "agreement": "The slab's 4 methods with dispersion span 0.15 eV, or 7% of r²SCAN+rVV10's value.", "zero_point_term_to_add_eV": {"r²SCAN+rVV10": -0.08}}, {"quantity": "saddle's energy from the gas", "definition": "The energy of the saddle less that of the reactants apart. It's negative where the saddle lies below the gas's level.", "eV": {"r²SCAN+rVV10": 1.78, "CCSD(T) on a cluster": 1.92, "HSE06-D3(BJ)": 1.71, "rev-vdW-DF2": 1.83, "RPBE": 3.02, "ωB97M-V": 1.9}, "agreement": "The slab's 4 methods with dispersion agree on the sign, and span 0.19 eV, or 11% of r²SCAN+rVV10's value. RPBE, without dispersion, has the same sign as r²SCAN+rVV10.", "zero_point_term_to_add_eV": {"r²SCAN+rVV10": -0.05}}, {"quantity": "reverse barrier", "definition": "The energy of the saddle less that of the path's end.", "eV": {"r²SCAN+rVV10": 3.01, "CCSD(T) on a cluster": 3.21, "HSE06-D3(BJ)": 3.07, "rev-vdW-DF2": 2.97, "RPBE": 3.29, "ωB97M-V": 3.16}, "agreement": "The slab's 4 methods with dispersion span 0.19 eV, or 6% of r²SCAN+rVV10's value.", "zero_point_term_to_add_eV": {"r²SCAN+rVV10": -0.06}}, {"quantity": "largest rise", "definition": "Each method's own largest rise from one state to a later one, between the reactants and the products, among the states that it calculated. In r²SCAN+rVV10 it's from the adsorbed complex to the saddle.", "eV": {"r²SCAN+rVV10": 2.22, "CCSD(T) on a cluster": 2.39, "HSE06-D3(BJ)": 2.22, "rev-vdW-DF2": 2.23, "RPBE": 3.02, "ωB97M-V": 2.37}, "agreement": "The slab's 4 methods with dispersion span 0.15 eV, or 7% of r²SCAN+rVV10's value.", "zero_point_term_to_add_eV": {"r²SCAN+rVV10": -0.08}}, {"quantity": "adsorption energy", "definition": "The energy of the adsorbed complex less that of the reactants apart. It's negative where the gas binds, before it reacts. Only places near the reacting sites were searched.", "eV": {"r²SCAN+rVV10": -0.44, "CCSD(T) on a cluster": -0.47, "HSE06-D3(BJ)": -0.51, "rev-vdW-DF2": -0.4, "RPBE": 0.16, "ωB97M-V": -0.47}, "agreement": "The slab's 4 methods with dispersion agree on the sign, and span 0.11 eV, or 25% of r²SCAN+rVV10's value. RPBE, without dispersion, has the opposite sign to r²SCAN+rVV10.", "zero_point_term_to_add_eV": {"r²SCAN+rVV10": 0.03}}, {"quantity": "reaction energy", "definition": "The energy of the products apart less that of the reactants apart. It's negative where the step releases energy. The surface after was relaxed from this path's end, and may not be in its lowest form.", "eV": {"r²SCAN+rVV10": -1.06, "CCSD(T) on a cluster": -1.12, "HSE06-D3(BJ)": -1.19, "rev-vdW-DF2": -1.0, "RPBE": -0.38, "ωB97M-V": -1.08}, "agreement": "The slab's 4 methods with dispersion agree on the sign, and span 0.19 eV, or 18% of r²SCAN+rVV10's value. RPBE, without dispersion, has the same sign as r²SCAN+rVV10.", "zero_point_term_to_add_eV": {"r²SCAN+rVV10": -0.03}}, {"quantity": "reaction energy before anything leaves", "definition": "The energy of the path's end less that of the reactants apart.", "eV": {"r²SCAN+rVV10": -1.22, "CCSD(T) on a cluster": -1.29, "HSE06-D3(BJ)": -1.36, "rev-vdW-DF2": -1.14, "RPBE": -0.28, "ωB97M-V": -1.25}, "agreement": "The slab's 4 methods with dispersion agree on the sign, and span 0.22 eV, or 18% of r²SCAN+rVV10's value. RPBE, without dispersion, has the same sign as r²SCAN+rVV10.", "zero_point_term_to_add_eV": {"r²SCAN+rVV10": 0.0}}, {"quantity": "desorption energy of what leaves", "definition": "The energy of the products apart less that of the path's end. It includes the surface's relaxation afterwards, and no barrier to it was searched for.", "eV": {"r²SCAN+rVV10": 0.16, "CCSD(T) on a cluster": 0.17, "HSE06-D3(BJ)": 0.17, "rev-vdW-DF2": 0.14, "RPBE": -0.1, "ωB97M-V": 0.17}, "agreement": "The slab's 4 methods with dispersion agree on the sign, and span 0.03 eV, or 19% of r²SCAN+rVV10's value. RPBE, without dispersion, has the opposite sign to r²SCAN+rVV10.", "zero_point_term_to_add_eV": {"r²SCAN+rVV10": -0.04}}], "rate_constants": {"about": "log₁₀ of rates in s⁻¹ over one saddle at one site, by harmonic transition-state theory. Each takes its method's energies, and r²SCAN+rVV10's quantum vibrations of the atoms that the zero-point terms cover, with those under 50 cm⁻¹ raised to that. The spread is that of the methods with dispersion. It isn't the whole error, since tunnelling, other paths, anharmonic motion and the other atoms' entropy are left out. None is given where a barrier is too low for the theory, or from a molecule that the method binds by under 3kT. They haven't been checked against measurements, and aren't rates of growth or etching.", "tables": [{"of": "From the gas over the saddle. It's for a free site and an ideal gas at 1 Torr, and holds while adsorbed molecules mostly desorb again. None is given where they would mostly fill the site.", "rates": [{"celsius": 100, "log10_per_second": {"r²SCAN+rVV10": -24.1, "CCSD(T) on a cluster": -26.0, "HSE06-D3(BJ)": -23.1, "rev-vdW-DF2": -24.7, "RPBE": -40.8, "ωB97M-V": -25.8}, "spread_in_decades": 2.9}, {"celsius": 200, "log10_per_second": {"r²SCAN+rVV10": -19.2, "CCSD(T) on a cluster": -20.6, "HSE06-D3(BJ)": -18.4, "rev-vdW-DF2": -19.6, "RPBE": -32.3, "ωB97M-V": -20.5}, "spread_in_decades": 2.2}, {"celsius": 300, "log10_per_second": {"r²SCAN+rVV10": -15.9, "CCSD(T) on a cluster": -17.1, "HSE06-D3(BJ)": -15.2, "rev-vdW-DF2": -16.3, "RPBE": -26.7, "ωB97M-V": -17.0}, "spread_in_decades": 1.9}, {"celsius": 400, "log10_per_second": {"r²SCAN+rVV10": -13.6, "CCSD(T) on a cluster": -14.6, "HSE06-D3(BJ)": -13.0, "rev-vdW-DF2": -13.9, "RPBE": -22.8, "ωB97M-V": -14.5}, "spread_in_decades": 1.6}]}, {"of": "From the adsorbed complex over the saddle. The molecule can desorb instead, so this doesn't rank gases by how readily they react.", "rates": [{"celsius": 100, "log10_per_second": {"r²SCAN+rVV10": -17.8, "CCSD(T) on a cluster": -20.0, "HSE06-D3(BJ)": -17.8, "rev-vdW-DF2": -17.8, "RPBE": null, "ωB97M-V": -19.8}, "spread_in_decades": 2.2}, {"celsius": 200, "log10_per_second": {"r²SCAN+rVV10": -11.7, "CCSD(T) on a cluster": -13.5, "HSE06-D3(BJ)": -11.7, "rev-vdW-DF2": -11.8, "RPBE": null, "ωB97M-V": -13.3}, "spread_in_decades": 1.8}, {"celsius": 300, "log10_per_second": {"r²SCAN+rVV10": -7.8, "CCSD(T) on a cluster": -9.3, "HSE06-D3(BJ)": -7.8, "rev-vdW-DF2": -7.9, "RPBE": null, "ωB97M-V": -9.1}, "spread_in_decades": 1.5}, {"celsius": 400, "log10_per_second": {"r²SCAN+rVV10": -5.1, "CCSD(T) on a cluster": -6.3, "HSE06-D3(BJ)": -5.1, "rev-vdW-DF2": -5.1, "RPBE": null, "ωB97M-V": -6.2}, "spread_in_decades": 1.2}]}, {"of": "Backwards from the path's end over the saddle. The molecule can desorb instead, so this doesn't rank gases by how readily they react.", "rates": [{"celsius": 100, "log10_per_second": {"r²SCAN+rVV10": -29.4, "CCSD(T) on a cluster": -32.2, "HSE06-D3(BJ)": -30.2, "rev-vdW-DF2": -28.9, "RPBE": null, "ωB97M-V": -31.4}, "spread_in_decades": 3.3}, {"celsius": 200, "log10_per_second": {"r²SCAN+rVV10": -21.1, "CCSD(T) on a cluster": -23.3, "HSE06-D3(BJ)": -21.8, "rev-vdW-DF2": null, "RPBE": null, "ωB97M-V": -22.7}}]}]}, "notes": ["Where two minima follow each other on the path, the saddle between them wasn't located. They can differ in conformation or in bonding.", "A separate search over sites and conformers found no product of this equation alone that lies more than 0.05 eV below this path's."], "states": {"about": "All of these are r²SCAN+rVV10's, unless a key names another method. An atom's number is its place in the cell, and a bonded neighbour is any atom within about 1.3 times the sum of the covalent radii, which at a saddle can be a mere contact. Energies count from the surface before the step, with any arriving gas far away. An imaginary wavenumber is from DFT's curvature along a direction that the optimiser's model gave, so its size is a lower limit. Stiff vibrations are the harmonic ones above 1300 cm⁻¹, of the atoms around the reacting bonds alone. A slab's gap and edges are those of the whole thin slab at its k-points, surface states and underside included, so they aren't the material's own. Where a molecule has no bound empty level, its LUMO is a state of its box. The dipole is the whole cell's, and is positive where its positive end is on top.", "in_order": [{"state": "the surface before the step", "is": "a minimum", "lengths_Å": {"N134–H137": 1.01}, "stiff_vibrations_per_cm": [1536, 3524, 3625], "bonded_neighbours_Å": {"N134": "H140 1.01, H137 1.01, Si86 1.73", "H137": "N134 1.01"}, "bader_charges_e": {"N134": -1.57, "H137": 0.36}, "gap_eV": {"r²SCAN+rVV10": 3.73, "HSE06-D3(BJ)": 4.21}, "band_edges_from_the_vacuum_eV": {"r²SCAN+rVV10": {"highest_filled": -4.25, "lowest_empty": -0.52}, "HSE06-D3(BJ)": {"highest_filled": -4.84, "lowest_empty": -0.63}}, "dipole_e_Å": 0.76}, {"state": "the arriving gas", "is": "a molecule of SiC₃H₉Cl", "lengths_Å": {"Si160–C165": 1.86}, "bonded_neighbours_Å": {"Si160": "C165 1.86, C169 1.86, C161 1.86, Cl173 2.08", "C165": "H168 1.09, H167 1.09, H166 1.09, Si160 1.86"}, "bader_charges_e": {"Si160": 2.96, "C165": -0.75}, "homo_lumo_gap_eV": {"r²SCAN+rVV10": 7.09, "HSE06-D3(BJ)": 7.36}}, {"state": "the adsorbed complex", "is": "a minimum off the path, the lowest that was found with the gas whole, which may lie at another site", "energy_eV": -0.44, "lengths_Å": {"Si160–C165": 1.85, "Cl173–H137": 2.64, "Cl173–H147": 2.69}, "bonded_neighbours_Å": {"H137": "N134 1.01", "H147": "N143 1.01", "Si160": "C165 1.85, C161 1.86, C169 1.86, Cl173 2.10", "C165": "H166 1.09, H168 1.09, H167 1.09, Si160 1.85", "Cl173": "Si160 2.10"}, "bader_charges_e": {"H137": 0.38, "H147": 0.38, "Si160": 2.95, "C165": -0.78, "Cl173": -0.8, "sum over the atoms from the gas": 0.0}, "gap_eV": {"r²SCAN+rVV10": 3.59, "HSE06-D3(BJ)": 4.0}, "dipole_e_Å": 0.86}, {"state": "the path's start", "is": "a minimum", "energy_eV": -0.27, "lengths_Å": {"H137–C165": 3.38, "Si160–N134": 4.2, "N134–H137": 1.01, "Si160–C165": 1.86}}, {"state": "intermediate 1", "is": "a minimum", "energy_eV": 0.62, "lengths_Å": {"H137–C165": 2.49, "Si160–N134": 1.99, "N134–H137": 1.02, "Si160–C165": 1.91}}, {"state": "the saddle", "is": "a saddle", "energy_eV": 1.78, "lengths_Å": {"H137–C165": 1.5, "Si160–N134": 1.84, "N134–H137": 1.23, "Si160–C165": 2.32}, "angles_deg": {"N134–H137–C165": 157, "Si160–C165–H137": 53, "H137–N134–Si160": 71, "C165–Si160–N134": 79}, "imaginary_wavenumber_per_cm": 1279, "bonded_neighbours_Å": {"N134": "H140 1.03, H137 1.23, Si86 1.78, Si160 1.84", "H137": "N134 1.23, Si160 1.85", "Si160": "N134 1.84, H137 1.85, C161 1.88, C169 1.89, C165 2.32, Cl173 2.16", "C165": "H167 1.09, H166 1.09, H168 1.10, Si160 2.32"}, "bader_charges_e": {"N134": -1.88, "H137": 0.4, "Si160": 2.96, "C165": -0.49}, "gap_eV": {"r²SCAN+rVV10": 4.01, "HSE06-D3(BJ)": 4.55}, "dipole_e_Å": 0.19}, {"state": "the path's end", "is": "a minimum", "energy_eV": -1.22, "lengths_Å": {"H137–C165": 1.09, "Si160–N134": 1.69, "N134–H137": 4.71, "Si160–C165": 5.02}, "bonded_neighbours_Å": {"N134": "H140 1.03, Si160 1.69, Si86 1.72", "H137": "C165 1.09", "Si160": "N134 1.69, C169 1.86, C161 1.86, Cl173 2.11", "C165": "H166 1.09, H167 1.09, H137 1.09, H168 1.09"}, "bader_charges_e": {"N134": -2.08, "H137": 0.02, "Si160": 3.03, "C165": 0.0}, "gap_eV": {"r²SCAN+rVV10": 3.9, "HSE06-D3(BJ)": 4.39}, "dipole_e_Å": 0.45}, {"state": "the surface after the step", "is": "a minimum", "lengths_Å": {"Si160–N134": 1.7}, "bonded_neighbours_Å": {"N134": "H140 1.03, Si160 1.70, Si86 1.72", "Si160": "N134 1.70, C161 1.86, C169 1.86, Cl173 2.11"}, "bader_charges_e": {"N134": -2.07, "Si160": 3.03}, "gap_eV": {"r²SCAN+rVV10": 3.9, "HSE06-D3(BJ)": 4.4}, "band_edges_from_the_vacuum_eV": {"r²SCAN+rVV10": {"highest_filled": -4.62, "lowest_empty": -0.72}, "HSE06-D3(BJ)": {"highest_filled": -5.21, "lowest_empty": -0.81}}, "dipole_e_Å": 0.45}, {"state": "the leaving gas", "is": "a molecule of CH₄", "lengths_Å": {"H137–C165": 1.09}, "bonded_neighbours_Å": {"H137": "C165 1.09", "C165": "H167 1.09, H137 1.09, H166 1.09, H168 1.09"}, "bader_charges_e": {"H137": -0.01, "C165": 0.02}, "homo_lumo_gap_eV": {"r²SCAN+rVV10": 9.74, "HSE06-D3(BJ)": 10.18}}]}, "structures": {"about": "Positions in Å of the reacting groups and the atoms that hold them, with the vacuum along +z. The slab is periodic in its plane, so two bonded atoms may be printed a cell apart. The minima and saddles are r²SCAN+rVV10's.", "the path's start": "Si86 1.53 9.81 13.03; N134 1.92 8.99 14.50; H137 2.62 9.37 15.12; H140 1.90 7.99 14.50; Si160 0.83 7.11 18.09; C161 2.20 6.15 17.26; H162 2.31 6.45 16.22; H163 3.15 6.32 17.77; H164 1.99 5.08 17.30; C165 1.21 8.93 18.16; H166 1.24 9.33 17.15; H167 0.44 9.46 18.72; H168 2.17 9.11 18.65; C169 -0.82 6.82 17.28; H170 -1.07 5.76 17.21; H171 -1.61 7.32 17.85; H172 -0.81 7.24 16.27; Cl173 0.71 6.40 20.04", "the saddle": "Si86 1.52 9.84 13.02; N134 1.90 8.92 14.49; H137 3.02 8.97 15.01; H140 1.69 7.93 14.28; Si160 1.72 9.24 16.30; C161 1.91 7.64 17.27; H162 2.64 6.97 16.80; H163 2.28 7.86 18.27; H164 0.96 7.12 17.37; C165 4.02 9.13 16.11; H166 4.54 10.04 15.82; H167 4.09 9.08 17.20; H168 4.57 8.25 15.75; C169 -0.12 9.53 16.59; H170 -0.69 8.62 16.37; H171 -0.26 9.75 17.65; H172 -0.55 10.37 16.03; Cl173 2.21 11.22 17.00", "the path's end": "Si86 1.53 9.82 13.03; N134 1.97 8.86 14.39; H137 5.78 6.84 16.28; H140 1.92 7.87 14.10; Si160 2.05 8.99 16.08; C161 2.19 7.29 16.81; H162 3.00 6.74 16.32; H163 2.40 7.33 17.88; H164 1.27 6.73 16.67; C165 6.07 6.16 17.08; H166 6.81 6.64 17.71; H167 5.20 5.92 17.68; H168 6.48 5.24 16.66; C169 0.64 9.95 16.83; H170 -0.25 9.32 16.85; H171 0.86 10.25 17.86; H172 0.40 10.84 16.25; Cl173 3.81 9.99 16.67"}, "notes_on_the_results": {"doubts": ["Intermediate 1 lies 0.89 eV above the path's start. No path up to it was converged, so a higher saddle may lie there."]}, "run_times": ["search for the step's paths with the learned potential PET-MAD and D3(BJ) (173 atoms): 9,912 s on 16 vCPUs (AMD EPYC).", "first guesses at the step's saddles with the learned potential PET-MAD and D3(BJ) (173 atoms): 949 s on 16 vCPUs (AMD EPYC).", "searches for saddles and their ends with a learned potential, and not DFT, 3 runs (173 atoms): 48 to 466 s each on one shared H100.", "turning groups about their bonds, with no energies: 4 s on 4 vCPUs (AMD EPYC).", "relaxations with a learned potential, and not DFT, 2 runs (168 to 173 atoms): 28 to 39 s each on one shared H100.", "checks of the proposed structures with the learned potential PET-MAD and D3(BJ), 2 runs (173 atoms): 52 to 212 s each on 8 vCPUs (Intel Xeon).", "r²SCAN+rVV10 relaxation in our DFT code, with the learned potential PET-MAD choosing the steps, 10 runs (159 to 173 atoms): 34 to 106 s each on 16 vCPUs (AMD EPYC).", "r²SCAN+rVV10 single point in our DFT code, with a search for lower electronic states, 14 runs (159 to 173 atoms): 48 to 122 s each on 16 vCPUs (AMD EPYC, Intel Xeon).", "r²SCAN+rVV10 relaxation of a molecule in our DFT code, with the learned potential PET-MAD choosing the steps, 3 runs (5 to 14 atoms): 19 to 22 s each on 8 vCPUs (AMD EPYC).", "r²SCAN+rVV10 single point of a molecule in our DFT code, with a search for lower electronic states, 3 runs (5 to 14 atoms): 19 to 30 s each on 8 vCPUs (AMD EPYC).", "r²SCAN+rVV10 search for saddles and their ends in our DFT code, with the learned potential PET-MAD choosing the steps (173 atoms): 1,381 s on 16 vCPUs (AMD EPYC).", "search for the lowest product with the learned potential PET-MAD and D3(BJ) (173 atoms): 920 s on 16 vCPUs (AMD EPYC).", "rev-vdW-DF2 single point of a molecule in our DFT code, with a search for lower electronic states, 2 runs (5 to 14 atoms): 13 to 29 s each on 8 vCPUs (AMD EPYC).", "RPBE single point of a molecule in our DFT code, with a search for lower electronic states, 2 runs (5 to 14 atoms): 8 to 21 s each on 8 vCPUs (AMD EPYC).", "HSE06-D3(BJ) single point of a molecule in our DFT code, with a search for lower electronic states, 2 runs (5 to 14 atoms): 13 to 35 s each on 8 vCPUs (AMD EPYC).", "ωB97M-V single point of a molecule in our DFT code, with a search for lower electronic states, 2 runs (5 to 14 atoms): 32 to 110 s each on 8 vCPUs (AMD EPYC).", "rev-vdW-DF2 single point in our DFT code, with a search for lower electronic states (159 atoms): 31 s on 16 vCPUs (AMD EPYC).", "RPBE single point in our DFT code, with a search for lower electronic states (159 atoms): 21 s on 16 vCPUs (AMD EPYC).", "HSE06-D3(BJ) single point in our DFT code, with a search for lower electronic states (159 atoms): 18 s on one H200.", "ωB97M-V single point in our DFT code, with a search for lower electronic states (159 atoms): 23 s on one H200.", "rev-vdW-DF2 single points on 4 structures in our DFT code, with a search for lower electronic states (173 atoms): 246 s on 16 vCPUs (AMD EPYC).", "RPBE single points on 4 structures in our DFT code, with a search for lower electronic states (173 atoms): 150 s on 16 vCPUs (AMD EPYC).", "HSE06-D3(BJ) single points on 4 structures in our DFT code, with a search for lower electronic states (173 atoms): 73 s on one H200.", "ωB97M-V single points on 4 structures in our DFT code, with a search for lower electronic states (173 atoms): 102 s on one H200.", "r²SCAN+rVV10 force constants by finite differences in our DFT code, 5 runs (159 to 173 atoms): 237 to 1,290 s each on 16 vCPUs (AMD EPYC).", "r²SCAN+rVV10 force constants by finite differences in our DFT code, 2 runs (5 to 14 atoms): 78 to 352 s each on 8 vCPUs (AMD EPYC).", "single points of a molecule or a capped cluster in HSE06-D3(BJ), ωB97M-V, r²SCAN+rVV10, in a triple-zeta basis, in our DFT code, 7 runs (5 to 21 atoms): 5 to 26 s each on 8 vCPUs (AMD EPYC, Intel Xeon).", "CCSD(T) of a molecule or a capped cluster in a triple-zeta basis, with MP2 in a quadruple-zeta one, in our DFT code, 3 runs (5 to 14 atoms): 7 to 84 s each on 8 vCPUs (AMD EPYC, Intel Xeon).", "CCSD(T) of a molecule or a capped cluster in a triple-zeta basis, with MP2 in a quadruple-zeta one, in our DFT code, 4 runs (16 to 21 atoms): 50 to 86 s each on 16 vCPUs (AMD EPYC)."]}